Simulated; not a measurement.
{"formula": "CuMg14AlO16", "space_group": "Pmmm", "property": "elastic stiffness", "method": {"name": "r²SCAN, from the stresses under strains of about 1% with the atoms relaxed, at 0 K", "program": "dft", "known_error": "In our tests of r²SCAN on semiconductors and insulators without moments, the bulk modulus was typically 6% from the measured one (167 crystals), and the shear modulus 4%, mostly too high (57)."}, "notes": ["The constants are the independent ones, in Voigt's notation, with x along a and y in the plane of a and b.", "The first three moduli are a polycrystal's, as Hill's means of Reuss's and Voigt's bounds, and they give the sound speeds and the Debye temperature. The hydrostatic bulk modulus is a single crystal's, in the limit of zero pressure. The minimum conductivity is Cahill's estimate of what vibrations alone would carry in the same solid fully disordered, at high temperature, and isn't the crystal's.", "An elastically stable crystal can still have unstable vibrations.", "The remaining notes are on the crystal's structure and ground state.", "r²SCAN binds monovalent Cu in oxides too weakly against divalent Cu and the metal, by about 0.1 eV for each Cu atom in our test against measurement. So it makes Cu₂O unstable against CuO and Cu, though the real one is stable.", "r²SCAN puts Cu's and Ag's filled d levels too high, so such a compound's gap is typically 0.8 to 1.5 eV too narrow, and can close."], "caution": "The crystal's structure or ground state is in some doubt; see the notes after the results.", "values": {"bulk_modulus_GPa": 168, "shear_modulus_GPa": 122, "young_modulus_GPa": 296, "poisson_ratio": 0.21, "elastically_stable": true, "elastic_constants_GPa": {"C11": 305, "C12": 113, "C13": 100, "C22": 291, "C23": 99.5, "C33": 292, "C44": 140, "C55": 144, "C66": 149}, "density_g_per_cm3": 3.84, "hydrostatic_bulk_modulus_GPa": 168, "bulk_modulus_bounds_GPa": [168, 168], "shear_modulus_bounds_GPa": [120, 125], "universal_anisotropy_index": 0.21, "bulk_over_shear_modulus": 1.37, "young_moduli_along_x_y_z_GPa": [247, 234, 244], "linear_compressibilities_along_x_y_z_per_TPa": [1.84, 2.0, 2.11], "longitudinal_sound_speed_km_per_s": 9.29, "transverse_sound_speed_km_per_s": 5.65, "mean_sound_speed_km_per_s": 6.24, "debye_temperature_K": 884, "minimum_lattice_thermal_conductivity_W_per_m_K": 2.6}, "structure": {"cell": {"a": 4.176, "b": 8.404, "c": 8.468}, "sites": [["Cu", "1a", 0, 0, 0], ["Mg", "1e", 0, 0.5, 0], ["Mg", "1g", 0, 0.5, 0.5], ["Mg", "2o", 0.5, 0.2472, 0], ["Mg", "2p", 0.5, 0.2499, 0.5], ["Mg", "2s", 0.5, 0, 0.2447], ["Mg", "2t", 0.5, 0.5, 0.248], ["Mg", "4u", 0, 0.2477, 0.2453], ["Al", "1c", 0, 0, 0.5], ["O", "1b", 0.5, 0, 0], ["O", "1d", 0.5, 0, 0.5], ["O", "1f", 0.5, 0.5, 0], ["O", "1h", 0.5, 0.5, 0.5], ["O", "2m", 0, 0.262, 0], ["O", "2n", 0, 0.237, 0.5], ["O", "2q", 0, 0, 0.2844], ["O", "2r", 0, 0.5, 0.2558], ["O", "4v", 0.5, 0.2486, 0.2507]], "relaxed_in": "r²SCAN", "starting_structure": "a calculated one from the Materials Project"}, "ground_state": {"method": "r²SCAN", "program": "dft", "energy_above_hull_meV_per_atom": 55, "magnetic_order": "none"}, "notes_on_the_results": {"notes": ["The remaining notes are on the crystal's structure and ground state.", "Learned potentials relaxed some other structures of this formula and put them higher, and DFT didn't calculate them, so one may still be lower."]}, "run_times": {"this_property": ["r²SCAN relaxation in a fixed cell for the elastic constants, 6 runs (32 atoms, 72 k-points): from 22 s to 29 s (both of those: 4 steps) on 16 vCPUs (AMD EPYC), summing to 2.6 min."]}}